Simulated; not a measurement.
{"formula": "ZnHPO4·H2O", "space_group": "P-1", "property": "refractive index and optical absorption", "method": {"name": "r²SCAN+rVV10 by independent particles, moved to HSE06's gap, without excitons, local fields, phonons or spin–orbit coupling", "program": "dft", "known_error": "In our tests on 54 crystals with direct gaps over 1.2 eV, it missed the refractive index measured below the gap by 3% on average, while Abbe numbers were about a quarter too high, and absorption near the edge was often only half the measured."}, "notes": ["Local fields would lower the index and the absorption most for light polarised perpendicular to its layers. In our tests on four layered semiconductors, that index less the one within the layers was 0.2 to 0.6 too high, so a large birefringence may be half the real one, and a small one many times too small or of the wrong sign.", "The onsets share the error of HSE06's gap. In our tests on 19 crystals other than halides to which it gave over 6 eV, HSE06 missed the measured gap, mostly an edge of absorption, by 0.65 eV on average, and was usually too narrow.", "The remaining notes are on the crystal's structure and ground state.", "The gap in r²SCAN+rVV10 is typically 20 to 30% too narrow, by our tests."], "values": {"refractive_index_at_long_wavelengths": 1.6, "electronic_permittivity": 2.55, "refractive_index_at_589_nm": 1.61, "refractive_index_at_589_nm_by_polarisation": {"at 54° from a": 1.6, "at 48° from a": 1.61, "at 38° from b": 1.61}, "birefringence_at_long_wavelengths": 0.012, "birefringence_at_589_nm": 0.012, "abbe_number": 81, "onset_of_direct_absorption_at_1_per_μm_eV": 7.42, "onset_above_band_gap_eV": 1.07, "onset_of_direct_absorption_at_10_per_μm_eV": 8.36, "direct_absorption_at_589_nm_per_μm": 0, "efficiency_of_an_ideal_solar_cell_0.5_μm_thick_by_direct_absorption_percent": 0.0}, "structure": {"cell": {"a": 6.389, "b": 7.648, "c": 12.286, "alpha": 72.59, "beta": 80.38, "gamma": 81.11}, "sites": [["Zn", "2i", 0.0043, 0.0542, 0.3016], ["Zn", "2i", 0.1413, 0.675, 0.9471], ["Zn", "2i", 0.3476, 0.8828, 0.0905], ["H", "2i", -0.0008, 0.79, 0.5286], ["H", "2i", 0.1802, 0.2867, 0.369], ["H", "2i", 0.1783, 0.5235, 0.7758], ["H", "2i", 0.2752, 1.0151, 0.5128], ["H", "2i", 0.3019, 0.2954, 0.6953], ["H", "2i", 0.3436, 0.6678, 0.7527], ["H", "2i", 0.3611, 0.4076, 0.4971], ["H", "2i", 0.3779, 0.0602, 0.6045], ["H", "2i", 0.3511, 0.4996, 0.2106], ["P", "2i", 0.1501, 0.1362, 0.8652], ["P", "2i", 0.3141, 0.6798, 0.3656], ["P", "2i", 0.3444, 0.287, 0.1132], ["O", "2i", 0.0624, 0.8115, 0.0675], ["O", "2i", 0.0968, 0.1832, 0.4043], ["O", "2i", 0.1408, 0.9708, 0.822], ["O", "2i", 0.1216, 0.8083, 0.3966], ["O", "2i", 0.1616, 0.4058, 0.0496], ["O", "2i", 0.1809, 0.3118, 0.7589], ["O", "2i", 0.1947, 0.6468, 0.7816], ["O", "2i", 0.2715, 0.4758, 0.4345], ["O", "2i", 0.3019, 0.9668, 0.5928], ["O", "2i", 0.2814, 0.0925, 0.1758], ["O", "2i", 0.3321, 0.0994, 0.9379], ["O", "2i", 0.3416, 0.6841, 0.2387], ["O", "2i", 0.3719, 0.3632, 0.2165], ["O", "2i", 0.4446, 0.7102, 0.966], ["O", "2i", 0.4796, 0.2797, 0.6019]], "relaxed_in": "r²SCAN+rVV10", "starting_structure": "a calculated one from the Materials Project"}, "ground_state": {"method": "r²SCAN+rVV10", "program": "dft", "energy_above_hull_meV_per_atom": 0, "magnetic_order": "none"}, "notes_on_the_results": {"notes": ["Every transition is moved up by 1.44 eV, which makes the least direct gap 6.50 eV, as in HSE06. The band gap in HSE06 is 6.35 eV, and without phonons nothing is absorbed between the two.", "The transition across r²SCAN+rVV10's least direct gap, at Γ, is weak: its Kane energy 2|p|²/m is 0.02 eV, as a mean over polarisations. That is summed over the 2 transitions within about 0.03 eV of the lowest. The first transition at that point whose mean Kane energy is 1 eV or more lies 1.53 eV higher.", "Direct absorption that is under 1 per μm, but can still matter in a thick piece, begins at the least direct gap of 6.50 eV.", "Some polarisation reaches 1 per μm at 7.18 eV, and at 7.55 eV all of them do, a spread of 0.37 eV. The first polarisation lies at 41° from b and the last at 5° from c, 75° apart.", "Up to 14 eV, the mean ε₂, smoothed by 0.1 eV, has a peak of 2.9 at 12.0 eV."]}, "run_times": {"this_property": ["HSE06 single point with band energies (60 atoms, 12 k-points, bands at 7 k-points): 41 s on 16 vCPUs (AMD EPYC).", "r²SCAN+rVV10 single point with independent-particle optics (60 atoms, 32 k-points, 290 bands, k·p interpolation between the k-points): 65 s on 16 vCPUs (AMD EPYC).", "r²SCAN+rVV10 single point with independent-particle optics (60 atoms, 32 k-points, 1 k-point for the optics, 96 empty bands): 50 s on 16 vCPUs (AMD EPYC).", "Together these used 42 vCPU-minutes."]}}